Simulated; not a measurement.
{"formula": "MgSiAs2", "space_group": "I-42d", "property": "point defect", "of": {"defect": "Si on Mg's site"}, "method": {"name": "DD-RSH-CAM supercell at one k-point, with the atoms held where r²SCAN left them after a search in PBEsol, and corrected for its size", "program": "VASP 6.6.1, with our DFT code for the band gap and the permittivities, and pydefect 0.10.1 for the correction", "known_error": "This sort of defect wasn't checked systematically, but donors' levels deeper than 0.1 eV were 0.4 eV from measured ones on average, and anion vacancies' 0.2 eV."}, "notes": ["Charges from +2 to −2 were calculated, in a supercell of 48 atoms whose images lie 10.8 Å apart. There, at one k-point, VASP relaxed 15 defect structures with PBEsol, and then, with r²SCAN, the best at each charge that the defect held. A relaxation stops, often at its first step in the second functional, once it is predicted to gain under 4 meV more in the first or 8 meV in the second, and that gain is counted. One that runs out of steps may have up to 50 meV left. The size correction (after Kumagai and Oba) uses a static permittivity of 10.7 to 11.0 by axis.", "VASP then ran DD-RSH-CAM on four of the defect's structures and on the perfect cell, with the atoms held. Those are the states that were stable in r²SCAN or might become so, and the hybrid hasn't tested any other charge. The valence-band top is the perfect cell's highest level, moved by r²SCAN's step from its k-point to the true top, and the gap of 1.9 eV is DD-RSH-CAM's by our DFT code. DD-RSH-CAM's share of exact exchange falls from 100% at short range to 12% at long range, which is the inverse of the crystal's electronic permittivity, and is half way between at 0.4 Å.", "Only the nearest neighbours are listed, so longer bonds may be left out.", "The remaining notes are on the crystal's structure and ground state.", "The gap in r²SCAN is typically 20 to 30% too narrow, by our tests."], "values": {"host_band_gap_eV": 1.92, "stable_charges": [2, 1, 0], "transition_levels": [{"charges": "+2/+1", "above_valence_band_eV": 1.1, "below_conduction_band_eV": 0.82}, {"charges": "+1/0", "above_valence_band_eV": 1.36, "below_conduction_band_eV": 0.56}]}, "structure": {"cell": {"a": 5.917, "c": 10.686}, "sites": [["Mg", "4a", 0, 0, 0], ["Si", "4b", 0, 0, 0.5], ["As", "8d", 0.2865, 0.25, 0.125]], "relaxed_in": "r²SCAN", "starting_structure": "a calculated one from the Materials Project"}, "ground_state": {"method": "r²SCAN", "program": "our DFT code", "energy_above_hull_meV_per_atom": 0, "magnetic_order": "none"}, "notes_on_the_results": {"notes": ["As the Fermi level rises through the gap, the defect's charge goes from +2 to +1, then 0. (+2/+1) lies 1.10 eV above the valence-band top and 0.82 eV below the conduction-band bottom. (+1/0) lies 1.36 eV above the valence-band top and 0.56 eV below the conduction-band bottom. No negative state was found to be stable in the gap (though the crossing (0/−1) lies only 0.32 eV inside the conduction band).", "Counting from the valence-band top, the study from r²SCAN's energies, in HSE06's gap of 1.8 eV, has (+2/+1) at 0.95 eV; (+1/0) at 1.24 eV. That puts (+2/+1) 0.86 eV and (+1/0) 0.56 eV below HSE06's conduction-band bottom.", "At a charge of +2, it has 4 As at 2.46 Å, where Mg had 4 As at 2.62 Å. At a charge of +1, with one unpaired electron and 61% of the atoms' spin on one Si and two As, it has 4 As at 2.48 Å, where Mg had 4 As at 2.62 Å. At a charge of 0, it has 4 As at 2.48 to 2.55 Å, where Mg had 4 As at 2.62 Å, and lies 0.3 Å off the site."]}, "run_times": {"this_property": ["Our DFT code, r²SCAN DFPT permittivity and Born charges with their ground state (8 atoms, 75 k-points, 144-point k-mesh for the field's response in a reduced basis): 3.2 min on 4 vCPUs (AMD EPYC).", "Our DFT code, RPA@r²SCAN dielectric matrix at one q-point with its ground state (8 atoms, 4 k-points, 780 empty bands, 150 eV screening cutoff): 16 s on 16 vCPUs (AMD EPYC).", "Our DFT code, DD-RSH-CAM single point (8 atoms, 75 k-points): 29 s on 16 vCPUs (Intel Xeon).", "Our DFT code, DD-RSH-CAM's screened stand-in single point with band energies (8 atoms, 75 k-points, bands at 3 k-points): 57 s on 16 vCPUs (AMD EPYC).", "Our DFT code, r²SCAN single point (8 atoms, 75 k-points): 7 s on 4 vCPUs (Intel Xeon).", "Our DFT code, HSE06 single point with band energies (8 atoms, 75 k-points, bands at 3 k-points): 53 s on 16 vCPUs (Intel Xeon).", "Our DFT code, r²SCAN single point with band energies (8 atoms, 5×5×5 k-mesh, bands at 4 k-points): 11 s on 4 vCPUs (Intel Xeon).", "Our DFT code, r²SCAN DFPT Γ-point phonons, permittivity and Born charges with their ground state (8 atoms, 75 k-points, 144-point k-mesh for the field's response in a reduced basis): 3.8 min on 16 vCPUs (Intel Xeon).", "pydefect, finite-size charge corrections, 18 runs: 2 to 3 s each on 4 vCPUs, summing to 45 s.", "Its runs, timed or not, include those on the perfect crystal, and the semilocal search for the defect's structures."]}}